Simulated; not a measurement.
{"formula": "SrMgCu2", "space_group": "Pmmn", "property": "Bader charges", "method": {"name": "r²SCAN, with Bader's analysis of the density", "program": "our DFT code", "known_error": "In our tests on over 100 crystals, our DFT code's and VASP's mean charges of an element differed by 0.01 e in the median, and by about 0.3 e at most, in perchlorates, where our DFT code's match a calculation with all the electrons."}, "notes": ["A Bader charge is not an oxidation state: in a salt it's usually smaller, and in an alloy it also counts how the atoms share the space.", "Our own script averages the atoms' charges, and gives any maximum of the density on a bond between two like atoms of a non-metal or metalloid to those atoms.", "Electrons between the atoms, as in an electride, count as an atom's unless the density has a maximum there."], "caution": "The crystal's structure or ground state is in some doubt; see the notes after the results.", "values": {"mean_charges_e": {"Sr": 1.32, "Mg": 1.27, "Cu": -1.29}, "mean_basin_volumes_Å3": {"Sr": 22.6, "Mg": 11.0, "Cu": 29.1}}, "structure": {"origin_choice": 2, "cell": {"a": 4.47, "b": 7.016, "c": 5.854}, "sites": [["Sr", "2a", 0.25, 0.25, 0.1324], ["Mg", "2b", 0.25, 0.75, 0.36], ["Cu", "4e", 0.25, 0.0606, 0.6041]], "relaxed_in": "r²SCAN", "starting_structure": "a calculated one from the Alexandria database"}, "ground_state": {"method": "r²SCAN", "program": "our DFT code", "energy_above_hull_meV_per_atom": 72, "magnetic_order": "none"}, "notes_on_the_results": {"notes": ["The remaining notes are on the crystal's structure and ground state.", "Another structure of this formula, one from Alexandria in space group R-3m, lies 18 meV per atom below the crystal."]}, "run_times": {"this_property": ["Our DFT code, r²SCAN single point with Bader charges (8 atoms, 480 k-points): 23 s on 4 vCPUs (AMD EPYC)."]}}